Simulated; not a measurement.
{"formula": "C8H13Br2NO4", "space_group": "P2_1", "property": "Bader charges", "method": {"name": "r²SCAN+rVV10, with Bader's analysis of the density", "program": "our DFT code", "known_error": "In our tests on over 100 crystals, our DFT code's and VASP's mean charges of an element differed by 0.01 e in the median, and by about 0.3 e at most, in perchlorates, where our DFT code's match a calculation with all the electrons."}, "notes": ["Sites are numbered by element in the order of the structure's list, and are given only where an element's atoms differ by 0.05 e or more.", "A Bader charge is not an oxidation state: in a salt it's usually smaller, and in an alloy it also counts how the atoms share the space.", "Our own script averages the atoms' charges, and gives any maximum of the density on a bond between two like atoms of a non-metal or metalloid to those atoms.", "The remaining notes are on the crystal's structure and ground state.", "In a crystal of molecules, the gap in r²SCAN+rVV10 was typically 35 to 45% narrower than by G₀W₀ in our tests."], "values": {"mean_charges_e": {"C": 0.28, "H": 0.07, "O": -0.81, "N": 0.47, "Br": -0.16}, "charges_of_unlike_sites_e": {"C1": -0.02, "C2": 0.04, "C3": 0.22, "C4": 0.49, "C5": 1.06, "C6": -0.01, "C7": 0.49, "C8": -0.05, "H1": 0.1, "H2": 0.1, "H3": 0.08, "H4": 0.06, "H5": 0.05, "H6": 0.05, "H7": 0.09, "H8": 0.06, "H9": 0.05, "H10": 0.04, "H11": 0.05, "H12": 0.07, "H13": 0.05, "O1": -0.5, "O2": -1.13, "O3": -0.49, "O4": -1.13}, "mean_basin_volumes_Å3": {"C": 7.5, "H": 6.2, "O": 14.9, "N": 6.6, "Br": 35.2}}, "structure": {"cell": {"a": 6.125, "b": 9.231, "c": 9.805, "beta": 90.57}, "sites": [["C", "2a", 0.1283, 0.0072, 0.1944], ["C", "2a", 0.1465, 0.8585, 0.1304], ["C", "2a", 0.2084, 0.5, 0.3919], ["C", "2a", 0.2351, 0.6521, 0.4473], ["C", "2a", 0.2462, 0.7454, 0.2258], ["C", "2a", 0.2532, 0.8599, 0.9923], ["C", "2a", 0.305, 0.4955, 0.2495], ["C", "2a", 0.3072, 0.3865, 0.4859], ["H", "2a", 0.0524, 1.0047, 0.2939], ["H", "2a", 0.0475, 0.0826, 0.1253], ["H", "2a", 0.1516, 0.6673, 0.5435], ["H", "2a", 0.1726, 0.9387, 0.9262], ["H", "2a", 0.2366, 0.3919, 0.5876], ["H", "2a", 0.2462, 0.7535, 0.945], ["H", "2a", 0.2689, 0.394, 0.1977], ["H", "2a", 0.2796, 0.2786, 0.4444], ["H", "2a", 0.4106, 0.6694, 0.4637], ["H", "2a", 0.4245, 0.8912, 1.0042], ["H", "2a", 0.4231, 0.7673, 0.2368], ["H", "2a", 0.4824, 0.4069, 0.4942], ["H", "2a", 0.4829, 0.5074, 0.2608], ["O", "2a", 0.089, 0.8618, 0.6913], ["O", "2a", 0.1485, 0.7564, 0.3545], ["O", "2a", 0.1655, 0.0361, 0.5532], ["O", "2a", 0.2159, 0.6081, 0.1671], ["N", "2a", 0.037, 0.9645, 0.6195], ["Br", "2a", 0.1668, 0.3019, 0.8993], ["Br", "2a", 0.4204, 0.0919, 0.2272]], "relaxed_in": "r²SCAN+rVV10", "starting_structure": "a measured one from the Crystallography Open Database"}, "ground_state": {"method": "r²SCAN+rVV10", "program": "our DFT code", "energy_above_hull_meV_per_atom": 364, "magnetic_order": "none"}, "notes_on_the_results": {"notes": ["The remaining notes are on the crystal's structure and ground state.", "Its volume ends 7% smaller than in the measured structure from which it began. The calculation leaves out thermal and zero-point expansion."]}, "run_times": {"this_property": ["Our DFT code, r²SCAN+rVV10 single point with Bader charges (56 atoms, 72 k-points): 35 s on 16 vCPUs (AMD EPYC)."]}}